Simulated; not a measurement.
{"series": "Capture at the levels of Ir_Si in SiGe, ordered as zinc blende (the real alloy is random)", "what_changes": "the charge", "about": "These values are gathered from the members' own records, and the series may have further members that aren't given here. A pair of members is compared in the methods that have both. The methods disagree on it if two put it in opposite orders, each by more than any stated margin, and it's otherwise too close to tell if one is within that margin. Signs are counted likewise. A percentage is null where the mean size is within the margin. Agreement between methods doesn't show that they're right.", "quantities": [{"quantity": "the level above the valence band, in eV", "methods_and_checks": ["DFT, in supercells of 120 to 224 sites, with the screened hybrid HSE06, r²SCAN with 1/ε∞ of exact exchange (DD-r²SCAN), the middle-range hybrid HISS and plain r²SCAN. Each has its own band edges and its own curves, along the line between the two charges' minima. A small v is a vacancy. HSE06's levels passed their lab check, missing 55 measured ones, mostly in Si, Ge and GaN, by 0.13 eV on average (10% of the gap), while HISS's and r²SCAN's failed it. HSE06's differences within a host missed by 0.14 eV, nearly their own mean size, its only three in oxides were about 0.4 eV too shallow, and no gate oxide or silicon nitride was checked."], "members": [{"member": "(+1/0)", "HSE06": 0.52, "DD-r²SCAN": 0.51, "HISS": 0.62, "r²SCAN": 0.39}, {"member": "(0/-1)", "note": "Its own record has further notes. The search for starts, in HSE06 or r²SCAN, met a state well under its own lowest Ir_Si(-1), at this charge or another, in which the host had rearranged further or another defect had formed. That state wasn't taken as a start.", "HSE06": 0.83, "DD-r²SCAN": 0.86, "r²SCAN": 0.71}]}, {"quantity": "the mean of the two charges' relaxation energies, in eV", "methods_and_checks": ["DFT, in supercells of 120 to 224 sites, with the screened hybrid HSE06, r²SCAN with 1/ε∞ of exact exchange (DD-r²SCAN), the middle-range hybrid HISS and plain r²SCAN. Each has its own band edges and its own curves, along the line between the two charges' minima. A small v is a vacancy. These missed their lab check: 20 in HSE06, mostly in GaN, were too large by 0.17 eV on average (53% of their mean), as an offset and not a factor, though changes within a host were good to 28%."], "members": [{"member": "(+1/0)", "HSE06": 0.13, "DD-r²SCAN": 0.11, "HISS": 0.14, "r²SCAN": 0.06}, {"member": "(0/-1)", "note": "Its own record has further notes.", "HSE06": 0.19, "DD-r²SCAN": 0.17, "HISS": 0.2, "r²SCAN": 0.13}], "agreement": {"margin": 0.03, "all methods": {"on_each_member's_sign": {"agree": 2, "disagree": 0}, "on_each_pair's_order": {"disagree": 0}}, "DD-r²SCAN against HSE06": {"on_each_member's_sign": {"agree": 2, "disagree": 0}, "on_each_pair's_order": {"disagree": 0}, "mean_difference": -0.02, "mean_absolute_difference_as_percent_of_the_mean_size": 12.5, "mean_absolute_difference_in_changes_between_members_as_percent_of_their_mean_size": 0.0}, "HISS against HSE06": {"on_each_member's_sign": {"agree": 2, "disagree": 0}, "on_each_pair's_order": {"disagree": 0}, "mean_difference": 0.01, "mean_absolute_difference_as_percent_of_the_mean_size": 6.3, "mean_absolute_difference_in_changes_between_members_as_percent_of_their_mean_size": 0.0}, "r²SCAN against HSE06": {"on_each_member's_sign": {"agree": 2, "disagree": 0}, "on_each_pair's_order": {"disagree": 0}, "mean_difference": -0.065, "mean_absolute_difference_as_percent_of_the_mean_size": 40.6, "mean_absolute_difference_in_changes_between_members_as_percent_of_their_mean_size": 16.7}}}, {"quantity": "the classical barrier to capturing an electron, in eV, where the level is in the gap and the curves give one under 2.5", "methods_and_checks": ["DFT, in supercells of 120 to 224 sites, with the screened hybrid HSE06, r²SCAN with 1/ε∞ of exact exchange (DD-r²SCAN), the middle-range hybrid HISS and plain r²SCAN. Each has its own band edges and its own curves, along the line between the two charges' minima. A small v is a vacancy. These missed their lab check: half of 16 in HSE06 were 0.12 to 2.3 eV where the measured activation energy is under 0.09, so a high one doesn't show that the real capture is slow."], "members": [{"member": "(+1/0)", "note": "HSE06's, DD-r²SCAN's and HISS's rest on an extended curve."}, {"member": "(0/-1)", "note": "Its own record has further notes. HSE06's and HISS's rest on an extended curve.", "HSE06": 0.02, "HISS": 0.04, "r²SCAN": 0.01}]}, {"quantity": "the classical barrier to capturing a hole, in eV, where the level is in the gap and the curves give one under 2.5", "methods_and_checks": ["DFT, in supercells of 120 to 224 sites, with the screened hybrid HSE06, r²SCAN with 1/ε∞ of exact exchange (DD-r²SCAN), the middle-range hybrid HISS and plain r²SCAN. Each has its own band edges and its own curves, along the line between the two charges' minima. A small v is a vacancy. These missed their lab check: half of 16 in HSE06 were 0.12 to 2.3 eV where the measured activation energy is under 0.09, so a high one doesn't show that the real capture is slow."], "members": [{"member": "(+1/0)", "note": "HISS's and r²SCAN's rest on an extended curve."}, {"member": "(0/-1)", "note": "Its own record has further notes. HSE06's, DD-r²SCAN's, HISS's and r²SCAN's rest on an extended curve."}]}]}